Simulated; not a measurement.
{"formula": "BaNp2S4", "space_group": "Cmcm", "property": "electric field gradients and quadrupole couplings", "method": {"name": "r²SCAN+rVV10", "program": "dft", "known_error": "In our tests on 74 crystals, none a known magnet or with a U, 83 quadrupole couplings lay typically 10% from the measured ones, but small ones can be far off, and in four salts with nearly degenerate d orbitals Fe's Mössbauer splittings were mostly 1.6 to 3 times too large."}, "notes": ["The gradients are for atoms at rest. Vzz is the tensor's principal value of largest size. A coupling is the size of eQVzz/h, for the isotope's tabulated quadrupole moment Q (Stone, IAEA, INDC(NDS)-0833, 2021). A site's number counts its element's sites in the structure's order.", "Spin–orbit coupling is left out, which can move the gradients at and beside Np. In our tests it moved some heavy elements' by next to nothing, and Bi's in Bi₂Se₃ by over half.", "The gradients are those of the magnetic state, whose order, uneven filling of the orbitals or slight distortion can give a site a gradient or an asymmetry that the structure's symmetry forbids. Where it makes a site's atoms differ, the largest is given. An NQR line leaves out the hyperfine field of that order, which would split it.", "The remaining notes are on the crystal's structure and ground state.", "A partly filled 5f shell has several states in r²SCAN, and a calculation can end in one that is up to 0.1 eV per atom above the lowest, with another gap and another ranking of the magnetic orders.", "The ground state's moments on neptunium are the spins alone, without the orbital moments that spin–orbit coupling brings. The real moments on neptunium, and their order, may be quite different, or they may vanish.", "r²SCAN puts the filled 5f levels of neptunium too high and the empty ones too low, which can close a gap, and then makes its magnetic order unreliable.", "r²SCAN+rVV10 can give a metal moments that are too large, or that the real one lacks, and can choose the wrong order."], "caution": "Some of these results are doubtful; see the notes after them.", "values": {"sites": {"Ba": {"Vzz_1e21_V_per_m2": 7.46, "asymmetry": 0.0, "isotope": "137Ba", "quadrupole_coupling_size_MHz": 42.6, "highest_NQR_line_MHz": 21.3}, "Np": {"Vzz_1e21_V_per_m2": null}, "S1": {"Vzz_1e21_V_per_m2": -1.26, "asymmetry": 0.29, "Vzz_axis": "at 46° to its shortest bond (to Np)", "isotope": "33S", "quadrupole_coupling_size_MHz": 2.12, "highest_NQR_line_MHz": 1.08}, "S2": {"Vzz_1e21_V_per_m2": 1.37, "asymmetry": 0.65, "Vzz_axis": "along b", "isotope": "33S", "quadrupole_coupling_size_MHz": 2.3, "highest_NQR_line_MHz": 1.23}, "S3": {"Vzz_1e21_V_per_m2": -1.89, "asymmetry": 0.0, "Vzz_axis": "towards a neighbouring Np", "isotope": "33S", "quadrupole_coupling_size_MHz": 3.17, "highest_NQR_line_MHz": 1.58}}}, "structure": {"cell": {"a": 4.121, "b": 13.518, "c": 13.643}, "sites": [["Ba", "4c", 0, 0.1122, 0.25], ["Np", "8f", 0, 0.3672, 0.0661], ["S", "4a", 0, 0, 0], ["S", "4c", 0, 0.4442, 0.25], ["S", "8f", 0, 0.2659, 0.6131]], "relaxed_in": "r²SCAN+rVV10", "starting_structure": "a calculated one from the Alexandria database"}, "ground_state": {"method": "r²SCAN+rVV10", "program": "dft", "energy_above_hull_meV_per_atom": 26, "magnetic_order": "ferromagnetic", "kind_of_order_is_decided_in_this_method": false}, "notes_on_the_results": {"notes": ["In 10²¹ V/m², Vzz comes out as −16.0 (asymmetry 0.45) at Np. That isn't given as a value, since the f shell may be partly filled, and this calculation can't be relied on for which of its orbitals are filled.", "By Löwdin's projections, S1's p orbital along the axis of Vzz holds 1.55 electrons, and the two across it 1.56 each on average; S2's p orbital along the axis of Vzz holds 1.56 electrons, and the two across it 1.57 each on average; S3's p orbital along the axis of Vzz holds 1.58 electrons, and the two across it 1.54 each on average. These counts move charge from anions to cations, so they compare only between sites with like neighbours, and to about 0.03 electron. In our tests an imbalance of under 0.2 electron followed the gradient poorly.", "At Ba, a coarser mesh of k-points may change the gradient by up to a quarter, or by 0.04 × 10²¹ V/m² where it is small.", "The remaining notes are on the crystal's structure and ground state.", "The magnetic order is undecided, since the lowest states are too close to rank with confidence.", "The ground state's bands, in r²SCAN+rVV10, touch or overlap only slightly, and that functional can close a real gap.", "Spin–orbit coupling takes the ground state's density of states at the Fermi level from 0.07 to 0.15 per eV per atom."]}, "run_times": {"this_property": ["r²SCAN+rVV10 single point with electric field gradients, 2 runs (14 atoms, spin-polarised): 3.2 min (240 k-points) and 5.0 min (576 k-points) on 16 vCPUs (Intel Xeon).", "r²SCAN+rVV10 single point (14 atoms, 240 k-points, spin-polarised): 3.0 min on 16 vCPUs (Intel Xeon).", "Together these used 3.0 vCPU-hours."]}}